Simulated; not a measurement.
{"formula": "MgGa2GeN4", "space_group": "I-42m", "property": "Seebeck coefficient against doping and temperature", "of": {"carriers": "electrons"}, "method": {"name": "Boltzmann equation at a constant relaxation time, on HSE06's bands with spin–orbit coupling, as our own script fitted them to its levels and r²SCAN's", "program": "The DFT code and BoltzTraP2 26.3.1"}, "notes": ["BoltzTraP2 interpolated the bands from 214 k-points that symmetry leaves distinct, and misses further points near the edges by about 1 meV.", "Each mass is that of one parabolic band with as many electrons and the same conductivity or Seebeck coefficient.", "The values without an axis are for grains of all orientations side by side.", "While one sign of carrier conducts, the coefficient depends on how the relaxation time changes with energy, and not on its length. The second set of values has scattering in proportion to the density of states, which in doped crystals missed measurements by more, nearly always falling short, and sometimes had the wrong sign.", "The highest power factor is sought among the dopings of 10¹⁷ to 10²¹ per cm³ that give the coefficient the carriers' own sign, and leave the Fermi level within 0.5 eV of the gap.", "Doping only moves the Fermi level in the static crystal's bands, which is crude at 10²¹ per cm³. Phonon drag and polarons are left out, and whether the crystal can be so doped or so heated isn't calculated.", "The remaining notes are on the crystal's structure and ground state.", "The gap in r²SCAN is typically 20 to 30% too narrow, by our tests."], "caution": "Some of these results are doubtful; see the notes after them.", "values": {"net_doping_per_cm3": [1e+18, 1e+19, 1e+20, 1e+21], "seebeck_coefficient_microvolt_per_K": {"300 K": [-301, -126, -33, null], "600 K": [-391, -202, -65, null], "900 K": [-445, -252, -95, null]}, "seebeck_coefficient_with_scattering_by_density_of_states_microvolt_per_K": {"300 K": [-252, -90, -16, null], "600 K": [-340, -156, -34, null], "900 K": [-392, -201, -54, null]}, "seebeck_coefficient_by_axis_microvolt_per_K": {"a": {"300 K": [-301, -127, -33, null], "600 K": [-391, -202, -65, null], "900 K": [-445, -252, -94, null]}, "c": {"300 K": [-301, -126, -33, null], "600 K": [-391, -202, -65, null], "900 K": [-446, -252, -95, null]}}, "conductivity_over_relaxation_time_1e18_per_ohm_m_s": {"300 K": [0.12, 1.2, 10, null], "600 K": [0.12, 1.2, 10, null], "900 K": [0.11, 1.1, 10, null]}, "conductivity_over_relaxation_time_by_axis_1e18_per_ohm_m_s": {"a": {"300 K": [0.12, 1.2, 10, null], "600 K": [0.12, 1.2, 10, null], "900 K": [0.11, 1.1, 10, null]}, "c": {"300 K": [0.13, 1.2, 11, null], "600 K": [0.12, 1.2, 10, null], "900 K": [0.12, 1.1, 10, null]}}, "fermi_level_above_the_conduction_band_bottom_eV": {"300 K": [-0.02, 0.07, 0.32, null], "600 K": [-0.1, 0.04, 0.31, null], "900 K": [-0.21, -0.01, 0.3, null]}, "conductivity_mass_in_electron_masses": {"300 K": [0.23, 0.23, 0.27, null], "600 K": [0.24, 0.24, 0.27, null], "900 K": [0.25, 0.25, 0.28, null]}, "seebeck_mass_in_electron_masses": {"300 K": [0.22, 0.22, 0.24, null], "600 K": [0.23, 0.23, 0.24, null], "900 K": [0.23, 0.23, 0.24, null]}, "highest_power_factor_over_relaxation_time_1e10_W_per_m_K2_s": {"300 K": 1.9, "600 K": 5.3, "900 K": 9.5}, "doping_at_that_power_factor_per_cm3": {"300 K": 9e+18, "600 K": 3e+19, "900 K": 5e+19}, "seebeck_coefficient_at_that_power_factor_microvolt_per_K": {"300 K": -131, "600 K": -134, "900 K": -134}, "gap_of_these_bands_eV": 3.43}, "structure": {"cell": {"a": 4.574, "c": 8.815}, "sites": [["Mg", "2a", 0, 0, 0], ["Ga", "4d", 0, 0.5, 0.25], ["Ge", "2b", 0, 0, 0.5], ["N", "8i", 0.2319, 0.2319, 0.3742]], "relaxed_in": "r²SCAN", "starting_structure": "a calculated one from the Alexandria database"}, "ground_state": {"method": "r²SCAN", "program": "dft", "energy_above_hull_meV_per_atom": 24, "magnetic_order": "none"}, "notes_on_the_results": {"notes": ["The bands are r²SCAN's, corrected by a fit to HSE06's own levels at 48 k-points. Near the edges the fit misses a point that is left out of it by about 2 meV, on average.", "The bands have a gap of 3.43 eV, against a gap of 2.62 eV in r²SCAN with spin–orbit coupling.", "Within 0.3 eV of their bottom, the conduction bands have minima at Γ (one valley).", "A null Seebeck coefficient at one doping is where the Fermi level would lie over 0.5 eV beyond the gap, which wasn't calculated."], "on_the_method": {"known_error": "In our only tests with gaps over 1 eV in r²SCAN, on three oxides and TiCoSb, whose gaps reach 2.2 eV, it fell short of all 14 measured coefficients, typically by a third."}}, "run_times": {"this_property": ["r²SCAN+SOC single point with band energies, 3 runs (8 atoms, 5×5×5 k-mesh): from 9 s (bands at 50 k-points) to 19 s (bands at 78 k-points) on 16 vCPUs (AMD EPYC), summing to 42 s.", "r²SCAN+SOC single point with band energies, 2 runs (8 atoms, 5×5×5 k-mesh): 7 s (bands at 5 k-points) and 7 s (bands at 12 k-points) on 4 vCPUs (AMD EPYC).", "Gaussian-process model of a hybrid's correction to the bands, 3 runs: 2 s each on 4 vCPUs (AMD EPYC), summing to 6 s.", "HSE06+SOC single point with band energies, 2 runs (8 atoms, 75 k-points, light settings): 81 s (bands at 20 k-points) and 1.9 min (bands at 16 k-points) on 16 vCPUs (AMD EPYC).", "BoltzTraP2, band interpolation and Boltzmann transport (8 atoms, 14 bands, 214 irreducible k-points): 23 s on 4 vCPUs (AMD EPYC).", "BoltzTraP2, band interpolation and search for valleys (8 atoms, 14 bands, 214 irreducible k-points): 21 s on 4 vCPUs (AMD EPYC).", "Together these used 67 vCPU-minutes."]}}